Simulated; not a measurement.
{"formula": "Mn3AlB4", "space_group": "Pmmm", "property": "relaxed structure and formation energy", "method": {"name": "r²SCAN", "program": "dft", "known_error": "On magnetic metals in our tests, it missed measured formation enthalpies by 0.08 eV per atom and volumes by 2% on average. Its competing phases and elements may have used one too. Put on one zero, their energies agreed within 0.13 meV per atom in nine of ten, but about one magnetic run in fifty ended in another state."}, "notes": ["A learned potential took the relaxation's first steps, and DFT finished it. No distortion of lower symmetry was looked for, except any that an order of spins or orbitals brings, so the crystal may be unstable against one.", "The hull is built from a list of measured and predicted phases of these elements, in the same method. Most of those were relaxed by a learned potential and then loosely by DFT, which in a few left the potential's cell as it was.", "In our tests the cohesive energies of 22 transition metals missed by 0.4 eV per atom on average, and a compound carries its elements' errors in proportion.", "The states at the Fermi level are averaged over about 0.1 eV.", "A label such as Mn1 counts that element's sites, in the structure's order.", "Our list of phases has no other structure of this formula, so none was compared.", "r²SCAN can give a metal moments that are too large, or that the real one lacks, and can choose the wrong order."], "structure": {"cell": {"a": 2.95, "b": 2.976, "c": 8.13}, "sites": [["Mn", "1a", 0, 0, 0], ["Mn", "2r", 0, 0.5, 0.3017], ["Al", "1d", 0.5, 0, 0.5], ["B", "2s", 0.5, 0, 0.2197], ["B", "2t", 0.5, 0.5, 0.1074]], "relaxed_in": "r²SCAN", "before_relaxation": {"source": "a guess, made by putting other elements into another crystal's structure, and relaxing or resizing it with learned potentials", "space_group": "Pmmm", "cell": {"a": 2.922, "b": 2.957, "c": 8.142}, "sites": [["Mn", "1a", 0, 0, 0], ["Mn", "2r", 0, 0.5, 0.2983], ["Al", "1d", 0.5, 0, 0.5], ["B", "2s", 0.5, 0, 0.2215], ["B", "2t", 0.5, 0.5, 0.1067]]}}, "values": {"formation_energy_eV_per_atom": -0.385, "energy_above_hull_meV_per_atom": 0, "cohesive_energy_eV_per_atom": 5.14, "band_gap_eV": 0.0, "states_at_fermi_level_per_eV_per_atom": 0.31, "unenhanced_sommerfeld_coefficient_mJ_per_K2_per_mol_of_atoms": 0.73, "density_g_per_cm3": 5.47, "volume_Å3_per_atom": 8.92, "magnetic_order": "antiferromagnetic", "kind_of_order_is_decided_in_this_method": true, "net_moment_μB_per_formula_unit": 0.0, "dimensions_of_bonding": 3, "is_polar": false, "nearest_neighbours_Å": {"B–B": 1.75, "Mn–B": 2.16, "Al–B": 2.28}, "neighbours": {"Mn1": "12 B (8 at 2.27 and 4 at 2.32 Å) and 8 Mn (4 at 2.87, 2 at 2.95 and 2 at 2.98 Å)", "Mn2": "6 B (2 at 2.16 and 4 at 2.20 Å), 4 Al at 2.64 Å and 6 Mn (2 at 2.87, 2 at 2.95 and 2 at 2.98 Å)", "Al": "2 B at 2.28 Å (180° apart), 8 Mn at 2.64 Å and 4 Al (2 at 2.95 and 2 at 2.98 Å)", "B1": "2 B at 1.75 Å (117° apart), 6 Mn (4 at 2.20 and 2 at 2.32 Å) and 1 Al at 2.28 Å", "B2": "3 B at 1.75 Å and 6 Mn (2 at 2.16 and 4 at 2.27 Å)"}, "lowest_mixture_of_other_formulas": [{"formula": "Mn2AlB2", "space_group": "Cmmm", "share_of_atoms": 0.625, "formation_energy_eV_per_atom": -0.398, "structure_is_from": "the Materials Project"}, {"formula": "MnB4", "space_group": "Pnnm", "share_of_atoms": 0.208, "formation_energy_eV_per_atom": -0.236, "structure_is_from": "the Materials Project"}, {"formula": "MnB", "space_group": "Pnma", "share_of_atoms": 0.167, "formation_energy_eV_per_atom": -0.468, "structure_is_from": "the Materials Project"}], "energy_above_that_mixture_meV_per_atom": -9}, "notes_on_the_results": {"notes": ["The formation energy is relative to antiferromagnetic δ-Mn (lower in r²SCAN than its usual form), fcc Al and α-rhombohedral B.", "The relaxed crystal is itself among the listed phases, one built by analogy with a form of Cr₃AlB₄."]}, "run_times": {"relaxation_and_ground_state": ["The learned potential PET-OMat, first guess at the structure, which DFT may not use (8 atoms): 9 s on 4 vCPUs (Intel Xeon).", "r²SCAN single point, 17 runs: from 7 s (8 atoms, 432 k-points, light settings) to 20 s (16 atoms, 216 k-points, spin-polarised, light settings) on 4 vCPUs (AMD EPYC), summing to 3.3 min.", "r²SCAN single point, 15 runs (spin-polarised): from 6 s (16 atoms, 240 k-points, light settings) to 11 s (16 atoms, 576 k-points) on 16 vCPUs (AMD EPYC), summing to 2.1 min.", "r²SCAN relaxation, 3 runs (spin-polarised): from 11 s (16 atoms, 280 k-points, 7 steps) to 16 s (16 atoms, 270 k-points, 7 steps) on 16 vCPUs (AMD EPYC), summing to 42 s.", "r²SCAN single point with band energies (16 atoms, 576 k-points, bands at 276 k-points, spin-polarised): 26 s on 16 vCPUs (AMD EPYC).", "Together these used 65 vCPU-minutes."]}}